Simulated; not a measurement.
{"formula": "CaLa2Pt", "space_group": "R3m", "property": "electric field gradients and quadrupole couplings", "method": {"name": "r²SCAN", "program": "dft", "known_error": "These runs use the DFT code's usual PAW data, as the ground state did."}, "notes": ["The gradients are for atoms at rest. Vzz is the tensor's principal value of largest size. A coupling is the size of eQVzz/h, for the isotope's tabulated quadrupole moment Q (Stone, IAEA, INDC(NDS)-0833, 2021). A site's number counts its element's sites in the structure's order.", "Spin–orbit coupling is left out, which can move the gradients at and beside Pt. In our tests it moved some heavy elements' by next to nothing, and Bi's in Bi₂Se₃ by over half.", "We haven't compared a gradient at Pt with measurement, so the known error doesn't cover it.", "The gradients are those of the magnetic state, whose order, uneven filling of the orbitals or slight distortion can give a site a gradient or an asymmetry that the structure's symmetry forbids. Where it makes a site's atoms differ, the largest is given. An NQR line leaves out the hyperfine field of that order, which would split it.", "The remaining notes are on the crystal's structure and ground state.", "r²SCAN can give a metal moments that are too large, or that the real one lacks, and can choose the wrong order."], "caution": "Some of these results are doubtful; see the notes after them.", "structure": {"cell": {"a": 4.186, "c": 30.01}, "sites": [["Ca", "3a", 0, 0, 0], ["La", "3a", 0, 0, 0.2224], ["La", "3a", 0, 0, 0.4459], ["Pt", "3a", 0, 0, 0.8347]], "relaxed_in": "r²SCAN", "starting_structure": "a calculated one from the Alexandria database"}, "values": {"sites": {"Ca": {"Vzz_1e21_V_per_m2": 0.07, "asymmetry": 0.0, "isotope": "43Ca", "quadrupole_coupling_size_MHz": 0.067, "highest_NQR_line_MHz": 0.014}, "La1": {"Vzz_1e21_V_per_m2": -0.62, "asymmetry": 0.0, "isotope": "139La", "quadrupole_coupling_size_MHz": 3.1, "highest_NQR_line_MHz": 0.665}, "La2": {"Vzz_1e21_V_per_m2": -0.09, "asymmetry": 0.0, "isotope": "139La", "quadrupole_coupling_size_MHz": 0.472, "highest_NQR_line_MHz": 0.101}, "Pt": {"Vzz_1e21_V_per_m2": -6.34, "asymmetry": 0.0, "Vzz_axis": "along c"}}}, "ground_state": {"method": "r²SCAN", "program": "dft", "energy_above_hull_meV_per_atom": 86, "magnetic_order": "ferrimagnetic", "kind_of_order_is_decided_in_this_method": false}, "notes_on_the_results": {"notes": ["By Löwdin's projections in the DFT code, Pt's d orbitals hold 8.94 electrons, and dxy + dx²−y² − (dxz + dyz)/2 − dz² is 0.00, with z along the axis of Vzz. These counts move charge from anions to cations, so they compare only between sites with like neighbours, and to about 0.03 electron. A positive imbalance makes Vzz more positive, but uneven p orbitals, which aren't counted, often outweigh it.", "The gradient at Pt is what is left of large parts that cancel.", "At Ca, La1 and La2, a coarser mesh of k-points may change the gradient by up to a quarter, or by 0.04 × 10²¹ V/m² where it is small.", "The remaining notes are on the crystal's structure and ground state.", "The magnetic order is undecided, since the lowest states are too close to rank with confidence."]}, "run_times": {"this_property": ["r²SCAN single point with electric field gradients (4 atoms, 7,744 k-points, spin-polarised): 7.1 min on 16 vCPUs (Intel Xeon).", "r²SCAN single point with electric field gradients on a coarser k-mesh as a check (4 atoms, 3,267 k-points, spin-polarised): 12 min on 4 vCPUs (Intel Xeon).", "r²SCAN single point (4 atoms, 1,936 k-points, spin-polarised): 7.2 min on 16 vCPUs (Intel Xeon).", "Together these used 4.6 vCPU-hours."]}}